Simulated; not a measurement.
{"property": "binding energies and charge levels of a defect pair", "host": "germanium", "formula": "Ge", "space_group": "Fd-3m", "defect": "B on a site of Ge next to Bi on a site of Ge", "symbol": "B_Ge–Bi_Ge", "method": "The defects' values and the gaps are calculated by DFT, and not measured. The main ones are the hybrid HSE06's, with r²SCAN's beside them where those were obtained. The program is the DFT code, a plane-wave PAW code, at 420 eV, with one mean-value k-point in each supercell. In every functional the cell is held at r²SCAN's lattice, and the host's sites and the distances between them are r²SCAN's. At each charge r²SCAN relaxed many starts in the small cell (sites, bonds made or broken, spins and random moves), and the best of those in the main cell. HSE06 then relaxed the best few at the charges that might be stable, with further starts where a carrier might settle on one atom. In the main cell the lowest states' energies add r²SCAN's change from that k-point to a 2×2×2 mesh. Charged cells have Kumagai and Oba's correction (Phys. Rev. B 89, 195205), by our own code, with the static permittivity. Band edges are the perfect crystal's in the same functional, a hybrid's from a coarse mesh plus r²SCAN's change to a fine one, and they aren't shifted to the measured gap. As a check of the size, r²SCAN's lowest structures were relaxed again in the large cell. There is no spin–orbit coupling, dispersion term or vibrational energy. Each run's spin is collinear and fixed. Open shells with no net spin were tried only on dangling bonds in a covalent crystal, or where some moments had turned over by themselves. Holes on separate anions were mostly tried only with parallel spins, so their net spin is undecided.", "known_error": "Against 60 measured levels of pairs, most of them in Si and none a deep one in an oxide, this method's HSE06 missed by 0.09 eV on average and by at most 0.42, so close levels or spins may be in the wrong order, and 14 of the 60 came out metastable or at or beyond a band's edge. Against 18 measured binding energies HSE06 missed by 0.21 eV on average and by at most 0.74, nearly always binding too strongly. Other functionals' values weren't checked against measurements. Levels in wide-gap oxides and nitrides are probably less sure, since they move with the share of exact exchange. The large cell moved about 95% of r²SCAN's levels and bindings by 0.09 eV or less, though it tends to move a layered host's further. Searching 61 defects again, with three times the random moves, found a lower state in HSE06 for 5 of them, by 0.2 to 0.5 eV, and at 7 of 183 stable charges.", "definitions": "The two parts are nearest neighbours of their kinds of site, and an interstitial lies beside its partner or on an atom beside it. A binding energy is the separate parts' energy less the pair's, so it's positive where they attract. At a fixed charge the parts share it in the cheapest way that their counted states allow, which may leave a hole (h⁺) or an electron (e⁻) to the crystal. At a given Fermi level each has its own stable charge, and electrons come and go at that level. A neutral defect is the lowest of its neutral state and its charged ones with their carriers given to the crystal, at the band's edge or self-trapped. Each charge has the lowest sites, shape and spin that were found for it, so a level may join states on unlike sites. Levels are thermodynamic. Stable charges, structures and unlabelled values are HSE06's. A level at or just beyond an edge is of a localised state, and may lie inside the real gap, above all where HSE06's is too narrow. Another functional's values are for the same charges, from its own valence band, and may lie outside its own gap. They're left out where no such state was obtained in it, or its lowest isn't counted. A state isn't counted if a carrier has over 30% of its weight spread on the far half of the atoms, so shallow, hydrogen-like levels are missing, and such a donor or acceptor shows as charged across the gap. Nor is one in which the host breaks down at an extreme charge, by joining its anions with more holes than the parts bring or by further atoms leaving their sites, though most that have a milder charge's shape do count, as do most pairs with v_O at +2. Such states weren't searched in full. A state's energy is its cell's less the perfect cell's, with its electrons exchanged at the valence band's top and no reservoir for its atoms. Its nearest atoms are in Å from its middle. An atom's moment is the spin in its share of the cell, which can be a neighbour's dangling bond's. A small v is a vacancy.", "notes_with_values_in_HSE06_unless_they_name_another_method": [], "band_gap_eV": {"HSE06": 0.75, "r2SCAN": 0.35}, "binding_energies": {"at_fixed_charge": [{"reaction": "B_Ge(-1) + Bi_Ge(+1) → B_Ge–Bi_Ge(0)", "binding_eV": {"HSE06": 0.41, "r2SCAN": 0.42, "r2SCAN_in_the_large_cell": 0.41}}], "by_fermi_level_in_HSE06": [{"fermi_level": "the valence band's top", "reaction": "B_Ge(-1) + Bi_Ge(+1) → B_Ge–Bi_Ge(0)", "binding_eV": {"HSE06": 0.41}}, {"fermi_level": "mid-gap", "reaction": "B_Ge(-1) + Bi_Ge(+1) → B_Ge–Bi_Ge(0)", "binding_eV": {"HSE06": 0.41}}, {"fermi_level": "the conduction band's bottom", "reaction": "B_Ge(-1) + Bi_Ge(+1) → B_Ge–Bi_Ge(0)", "binding_eV": {"HSE06": 0.41}}], "between_neutral_defects_in_HSE06": {"binding_eV": {"HSE06": 1.16}, "with_their_carriers_in_the_crystal": ["B_Ge(-1)", "Bi_Ge(+1)"]}, "further_apart_in_r2SCAN": {"charge": 0, "about": "Some pairings beyond nearest neighbours, on the nearest pair's kinds of site, each relaxed once at its spin, with no search. A negative energy means that it's bound more strongly.", "pairings": [{"sites_apart_Å": 4.01, "energy_above_the_nearest_pair_eV": {"r2SCAN": 0.13}}, {"sites_apart_Å": 4.71, "energy_above_the_nearest_pair_eV": {"r2SCAN": 0.22}}, {"sites_apart_Å": 5.68, "energy_above_the_nearest_pair_eV": {"r2SCAN": 0.23}}]}}, "stable_charges_in_HSE06": [0], "charge_transition_levels": [], "parts_alone": {"B_Ge": {"stable_charges_in_HSE06": [-1], "charge_transition_levels": []}, "Bi_Ge": {"stable_charges_in_HSE06": [1], "charge_transition_levels": []}}, "states": [{"method": "HSE06, with r²SCAN's change to the finer mesh in its energy", "charge": 0, "stable_for_fermi_levels_eV": [0.0, 0.75], "net_spin_μB": 0, "structure": "One Bi lies on a 4-fold site of Ge, with 1 B at 2.41 Å and 3 Ge at 2.71 Å. One B lies on a 4-fold site of Ge, with 3 Ge at 2.13 to 2.14 Å and 1 Bi at 2.41 Å. Those two atoms are 2.41 Å apart.", "energy_eV": {"HSE06": -3963.097}, "of_which_Kumagai_Oba_correction_eV": 0, "nearest_atoms": ["Bi -0.70 0.69 -0.69", "B 0.70 -0.69 0.69", "Ge 1.86 0.66 1.87", "Ge 1.86 -1.87 -0.66", "Ge -0.66 -1.86 1.86", "Ge -2.35 2.34 0.68", "Ge -2.35 -0.68 -2.34", "Ge 0.67 2.35 -2.35"]}], "search": {"charges_tried": [-2, -1, 0, 1, 2], "r2SCAN_relaxations_in_the_small_cell": 212, "r2SCAN_relaxations_in_the_main_cell": 5, "HSE06_relaxations": 1}, "host_crystal": {"lattice": "relaxed in r²SCAN", "primitive_cell_Å": ["0.0000 2.8377 -2.8377", "-2.8373 -2.8377 0.0000", "0.0000 2.8377 2.8377"], "atoms_Å": ["Ge -2.1280 0.7094 -2.1283", "Ge -0.7093 2.1283 2.1283"], "static_permittivity_in_r2SCAN_xx_yy_zz": [17.6, 17.6, 17.6], "supercells": {"small": {"atoms": 64, "nearest_image_Å": 11.3}, "main": {"atoms": 216, "nearest_image_Å": 17.0, "matrix": [[3, 6, 3], [3, 0, 3], [3, 0, -3]], "k_point": [0.23, -0.23, -0.25]}, "large": {"atoms": 440, "nearest_image_Å": 23.7}}}, "run_times": ["search of many r²SCAN relaxations, four at a time, in the small cell, 9 runs (64 atoms): 544 to 2,599 s each on 16 vCPUs (AMD EPYC).", "r²SCAN relaxation, in the main cell: 79 s on 32 vCPUs (AMD EPYC).", "r²SCAN relaxation, in the main cell, 8 runs: 7 to 11 s each on one H100.", "HSE06 band edges, in the primitive cell (2 atoms): 10 s on 32 vCPUs (AMD EPYC).", "r²SCAN band edges, in the primitive cell, 2 runs (2 atoms): 6 to 20 s each on 32 vCPUs (AMD EPYC).", "HSE06 relaxation, in the main cell, 2 runs: 16 to 20 s each on one H100.", "r²SCAN single point, in the main cell on 2×2×2 k-points: 239 s on 32 vCPUs (AMD EPYC).", "r²SCAN single point, in the main cell on 2×2×2 k-points, 5 runs: 11 s each on one H100.", "r²SCAN single point, in the main cell: 5 s on one H100.", "r²SCAN relaxation, in the large cell, 2 runs: 14 to 17 s each on one H100."]}